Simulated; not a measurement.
{"formula": "C2H7CmO8S", "space_group": "P-1", "property": "electric field gradients and quadrupole couplings", "method": {"name": "r²SCAN+rVV10", "program": "dft", "known_error": "In our tests on 74 crystals, none a known magnet or with a U, 83 quadrupole couplings lay typically 10% from the measured ones, but small ones can be far off, and in four salts with nearly degenerate d orbitals Fe's Mössbauer splittings were mostly 1.6 to 3 times too large."}, "notes": ["The gradients are for atoms at rest. Vzz is the tensor's principal value of largest size. A coupling is the size of eQVzz/h, for the isotope's tabulated quadrupole moment Q (Stone, IAEA, INDC(NDS)-0833, 2021). A site's number counts its element's sites in the structure's order.", "Spin–orbit coupling is left out, which can move the gradients at and beside Cm. In our tests it moved some heavy elements' by next to nothing, and Bi's in Bi₂Se₃ by over half.", "The gradients are those of the magnetic state, whose order, uneven filling of the orbitals or slight distortion can give a site a gradient or an asymmetry that the structure's symmetry forbids. Where it makes a site's atoms differ, the largest is given. An NQR line leaves out the hyperfine field of that order, which would split it.", "Our tests had no ²H. Where water or a CH₃, NH₃ or NH₄ group turns, a measured coupling is an average, and can be far smaller.", "The remaining notes are on the crystal's structure and ground state.", "Nearly all the compounds of Cm from which the hull is built are copies of like elements' compounds, so a missing competing phase is likelier than usual.", "The gap in r²SCAN+rVV10 is typically 20 to 30% too narrow, by our tests.", "With spin–orbit coupling a gap in r²SCAN+rVV10 is usually too narrow, so it needn't be nearer the real one than the gap without.", "r²SCAN+rVV10 can choose the wrong magnetic order, or give one to a crystal that really has none."], "caution": "Some of these results are doubtful; see the notes after them.", "structure": {"cell": {"a": 6.754, "b": 6.876, "c": 8.609, "alpha": 68.41, "beta": 89.74, "gamma": 72.78}, "sites": [["Cm", "2i", 0.1201, 0.1472, 0.1335], ["H", "2i", 0.0722, 0.5202, 0.7078], ["H", "2i", 0.1138, 0.298, 0.4285], ["H", "2i", 0.1789, 0.8141, 0.509], ["H", "2i", 0.4048, 0.8134, 0.4516], ["H", "2i", 0.4936, 0.3183, 0.2715], ["H", "2i", 0.4175, 0.4551, 0.8363], ["H", "2i", 0.4448, 0.5473, 0.3372], ["C", "2i", 0.263, 0.6144, 0.1134], ["C", "2i", 0.4572, 0.4953, 0.2315], ["O", "2i", 0.0015, 0.3206, 0.3443], ["O", "2i", 0.1612, 0.9768, 0.7324], ["O", "2i", 0.1736, 0.8176, 0.0788], ["O", "2i", 0.1844, 0.5179, 0.041], ["O", "2i", 0.2076, 0.2426, 0.8411], ["O", "2i", 0.2552, 0.8699, 0.415], ["O", "2i", 0.317, 0.2501, 0.5723], ["O", "2i", 0.4935, 0.0482, 0.1705], ["S", "2i", 0.2985, 0.1039, 0.7438]], "relaxed_in": "r²SCAN+rVV10", "starting_structure": "a guess, made by putting other elements into another crystal's structure, with its cell estimated from like compounds, by learned potentials and a fit to DFT's volumes"}, "values": {"sites": {"Cm": {"Vzz_1e21_V_per_m2": null}, "H1": {"Vzz_1e21_V_per_m2": 3.37, "asymmetry": 0.11, "isotope": "2H", "quadrupole_coupling_size_MHz": 0.233, "highest_NQR_line_MHz": 0.181}, "H2": {"Vzz_1e21_V_per_m2": 3.12, "asymmetry": 0.1, "isotope": "2H", "quadrupole_coupling_size_MHz": 0.215, "highest_NQR_line_MHz": 0.167}, "H3": {"Vzz_1e21_V_per_m2": 3.64, "asymmetry": 0.14, "isotope": "2H", "quadrupole_coupling_size_MHz": 0.252, "highest_NQR_line_MHz": 0.198}, "H4": {"Vzz_1e21_V_per_m2": 3.59, "asymmetry": 0.14, "isotope": "2H", "quadrupole_coupling_size_MHz": 0.248, "highest_NQR_line_MHz": 0.194}, "H5": {"Vzz_1e21_V_per_m2": 2.84, "asymmetry": 0.05, "isotope": "2H", "quadrupole_coupling_size_MHz": 0.196, "highest_NQR_line_MHz": 0.149}, "H6": {"Vzz_1e21_V_per_m2": 2.71, "asymmetry": 0.04, "isotope": "2H", "quadrupole_coupling_size_MHz": 0.187, "highest_NQR_line_MHz": 0.142}, "H7": {"Vzz_1e21_V_per_m2": 2.81, "asymmetry": 0.05, "isotope": "2H", "quadrupole_coupling_size_MHz": 0.194, "highest_NQR_line_MHz": 0.148}, "C1": {"Vzz_1e21_V_per_m2": 4.34, "asymmetry": 0.59}, "C2": {"Vzz_1e21_V_per_m2": 1.12, "asymmetry": 0.34}, "O1": {"Vzz_1e21_V_per_m2": -11.9, "asymmetry": 0.88, "Vzz_axis": "at 87° to the line to its nearest atom, an H", "isotope": "17O", "quadrupole_coupling_size_MHz": 7.37, "highest_NQR_line_MHz": 1.99}, "O2": {"Vzz_1e21_V_per_m2": 13.8, "asymmetry": 0.07, "Vzz_axis": "towards a neighbouring S", "isotope": "17O", "quadrupole_coupling_size_MHz": 8.53, "highest_NQR_line_MHz": 2.56}, "O3": {"Vzz_1e21_V_per_m2": -10.7, "asymmetry": 0.92, "Vzz_axis": "at 90° to its shortest bond (to C)", "isotope": "17O", "quadrupole_coupling_size_MHz": 6.65, "highest_NQR_line_MHz": 1.78}, "O4": {"Vzz_1e21_V_per_m2": -11.0, "asymmetry": 0.84, "Vzz_axis": "at 89° to its shortest bond (to C)", "isotope": "17O", "quadrupole_coupling_size_MHz": 6.79, "highest_NQR_line_MHz": 1.85}, "O5": {"Vzz_1e21_V_per_m2": 13.7, "asymmetry": 0.23, "Vzz_axis": "towards a neighbouring S", "isotope": "17O", "quadrupole_coupling_size_MHz": 8.5, "highest_NQR_line_MHz": 2.52}, "O6": {"Vzz_1e21_V_per_m2": -14.3, "asymmetry": 0.74, "Vzz_axis": "at 89° to the line to its nearest atom, an H", "isotope": "17O", "quadrupole_coupling_size_MHz": 8.87, "highest_NQR_line_MHz": 2.45}, "O7": {"Vzz_1e21_V_per_m2": 13.2, "asymmetry": 0.16, "Vzz_axis": "towards a neighbouring S", "isotope": "17O", "quadrupole_coupling_size_MHz": 8.15, "highest_NQR_line_MHz": 2.43}, "O8": {"Vzz_1e21_V_per_m2": 13.9, "asymmetry": 0.02, "Vzz_axis": "towards a neighbouring S", "isotope": "17O", "quadrupole_coupling_size_MHz": 8.59, "highest_NQR_line_MHz": 2.58}, "S": {"Vzz_1e21_V_per_m2": -0.99, "asymmetry": 0.93, "isotope": "33S", "quadrupole_coupling_size_MHz": 1.67, "highest_NQR_line_MHz": 0.945}}}, "ground_state": {"method": "r²SCAN+rVV10", "program": "dft", "energy_above_hull_meV_per_atom": 33, "magnetic_order": "ferromagnetic", "kind_of_order_is_decided_in_this_method": false}, "notes_on_the_results": {"notes": ["In 10²¹ V/m², Vzz comes out as +10.2 (asymmetry 0.74) at Cm. That isn't given as a value, since the f shell may be partly filled, and this calculation can't be relied on for which of its orbitals are filled.", "By Löwdin's projections, O2's p orbital along the axis of Vzz holds 1.44 electrons, and the two across it 1.78 each on average; O6's p orbital along the axis of Vzz holds 1.93 electrons, and the two across it 1.56 each on average; O8's p orbital along the axis of Vzz holds 1.44 electrons, and the two across it 1.78 each on average. These counts move charge from anions to cations, so they compare only between sites with like neighbours, and to about 0.03 electron. In our tests such counts followed large changes of a gradient, but not always those of about 10%.", "Where the asymmetry is near 1, Vzz's sign and axis say little.", "The remaining notes are on the crystal's structure and ground state.", "The magnetic order is undecided, since the lowest states are too close to rank with confidence.", "The gap depends on the order: in r²SCAN+rVV10 and on the same k-points, another state, with opposed spins and no net moment, has a gap that is 0.23 eV wider."]}, "run_times": {"this_property": ["r²SCAN+rVV10 single point with electric field gradients (38 atoms, 144 k-points, spin-polarised): 87 s on 16 vCPUs (Intel Xeon).", "r²SCAN+rVV10 single point (38 atoms, 144 k-points, spin-polarised): 85 s on 16 vCPUs (Intel Xeon).", "Together these used 46 vCPU-minutes."]}}